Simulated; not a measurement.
{"formula": "ZnCr2S4", "space_group": "Fd-3m", "property": "the electronic and static permittivities, Born charges and optical vibrations at Γ", "method": {"name": "the dielectric response, starting from the crystal as relaxed in r²SCAN0", "program": "our DFT code", "run_in": "r²SCAN, with HSE06's ε∞", "as_run": ["A magnet's response isn't set up here in r²SCAN0, so the crystal was relaxed again in r²SCAN. Its cell is then the same size, and its gap on the k-mesh is 0.94 eV."], "in_general": "Perturbation theory gives the electronic permittivity and, except in most magnets, the Born charges. Where it can't take the ground state's functional, another stands in. Harmonic vibrations give the ions' part. Against measurements, r²SCAN's electronic permittivity was typically 5% off (HSE06's 2%), at worst 31% high or 66% low, and the top frequency 3%. Across 120 crystals, r²SCAN's static permittivity was typically 4% off below 20, and 21% above. Our DFT code gives the electrons' response and force constants. A repeat uses VASP. Our own scripts take slopes where runs give only forces or Berry phases, impose symmetry and sum rules, find the modes, and apply Gonze and Lee's formulas.", "caveats": ["Our DFT code calculated the vibrations at Γ and the Born charges in r²SCAN, from the forces and the Berry phases with atoms moved, for the relaxed crystal, in its magnetic order. Perturbation theory here doesn't take that functional with spin, so the electronic permittivity is HSE06's, on the same structure. In our tests HSE06's electronic permittivity was 5% below the measured one in MnO, and 7 to 25% below PBEsol+U's in four oxides."]}, "notes": ["Our DFT code calculated the vibrations at Γ and the Born charges in r²SCAN, from the forces and the Berry phases with atoms moved, for the relaxed crystal, in its magnetic order. Perturbation theory here doesn't take that functional with spin, so the electronic permittivity is HSE06's, on the same structure. In our tests HSE06's electronic permittivity was 5% below the measured one in MnO, and 7 to 25% below PBEsol+U's in four oxides."], "values": {"electronic_permittivity": "7.42 (in HSE06, on the structure from r²SCAN)", "static_permittivity": 10.2, "refractive_index": "2.724 (in HSE06, on the structure from r²SCAN)", "birefringence": "0 (in HSE06, on the structure from r²SCAN)", "lowest_optical_vibration_at_Γ_in_cm⁻¹": "130 (in r²SCAN)", "highest_vibration_at_Γ_without_the_longitudinal_shift_in_cm⁻¹": "386 (in r²SCAN)", "highest_vibration_at_Γ_with_the_longitudinal_shift_in_cm⁻¹": 394}, "structure": {"origin_choice": 2, "cell": {"a": 10.004}, "sites": [["Zn", "8a", 0.125, 0.125, 0.125], ["Cr", "16d", 0.5, 0.5, 0.5], ["S", "32e", 0.2596, 0.2596, 0.2596]], "relaxed_in": "r²SCAN0", "starting_structure": "a measured one from the Crystallography Open Database"}, "notes_on_the_results": {"notes": ["A magnet's response isn't set up here in r²SCAN0, so the crystal was relaxed again in r²SCAN. Its cell is then the same size, and its gap on the k-mesh is 0.94 eV.", "Electronic permittivity ε∞, with the ions held: 7.42. Well below the gap and above the vibrations, the mean gives a refractive index of 2.724.", "Born charges in e, as means over directions: Zn +2.23, Cr +2.28 (principal values +1.68, +1.68 and +3.48), S −1.70.", "Static permittivity, with the ions free and the cell held: 10.2. Of the 2.76 that the ions add to the mean, 1.62 comes from the vibration at 329 cm⁻¹ (kinetic energy 53% Cr and 47% S), 0.47 from that at 370 cm⁻¹ (60% S and 38% Cr) and 0.46 from that at 130 cm⁻¹ (54% Zn, 24% Cr and 22% S). The polar vibrations' mean frequency, weighted by what each adds and taken over inverse squares, is 237 cm⁻¹.", "Optical vibrations at Γ, without the longitudinal shift, in cm⁻¹: 130* (×3), 132 (×3), 140 (×3), 212 (×2), 245 (×3), 253* (×3), 257 (×2), 291 (×3), 306 (×3), 310 (×2), 310, 329* (×3), 344 (×3), 370* (×3), 378, 386. Those marked * are infrared-active. The lowest one's kinetic energy is 54% Zn, 24% Cr and 22% S, and the highest one's 100% S. With the field that a long polar wave brings, the highest frequency in any direction is 394 cm⁻¹, and that vibration's kinetic energy is 58% S and 38% Cr.", "For comparison, the crystal was relaxed again and calculated wholly in PBEsol, with a U of 2.8 eV on Cr. Its volume there is 1.5% smaller. That gives a mean electronic permittivity of 9.45 and a static one of 11.5, with the lowest vibration at 126 cm⁻¹."]}, "run_times": {"this_calculation": ["Our DFT code, r²SCAN relaxation (14 atoms, 4×4×4 k-mesh, spin-polarised, 2 steps): 7 s on 4 vCPUs (AMD EPYC).", "Our DFT code, r²SCAN finite-difference Γ-point phonons with their ground state (14 atoms, 5×5×5 k-mesh, spin-polarised): 97 s on 16 vCPUs (Intel Xeon).", "Our DFT code, r²SCAN single point with Berry-phase polarisation (14 atoms, 6×6×6 k-mesh, spin-polarised): 54 s on 4 vCPUs (AMD EPYC).", "Our DFT code, r²SCAN single point with Berry-phase polarisation, 4 runs (14 atoms, 6×6×6 k-mesh, spin-polarised): 46 to 76 s each on 16 vCPUs (AMD EPYC), summing to 4.0 min.", "Our DFT code, HSE06 single point (14 atoms, 3×3×3 k-mesh, spin-polarised): 16 s on 16 vCPUs (Intel Xeon).", "Our DFT code, HSE06 DFPT permittivity and Born charges with their ground state (14 atoms, 3×3×3 k-mesh, 6×6×6 k-mesh for the field's response in a reduced basis, 2×2×2 k-mesh for the exact exchange in that response, spin-polarised): 4.7 min on 32 vCPUs (AMD EPYC).", "Our DFT code, PBEsol+U single point, 2 runs (14 atoms, spin-polarised): 6 s (4×4×4 k-mesh) and 10 s (6×6×6 k-mesh) on 4 vCPUs (AMD EPYC).", "Our DFT code, PBEsol+U relaxation (14 atoms, 4×4×4 k-mesh, spin-polarised, 5 steps): 12 s on 4 vCPUs (AMD EPYC).", "Our DFT code, PBEsol+U single point with band energies, 2 runs (14 atoms, 6×6×6 k-mesh, spin-polarised): 8 s (bands at 2 k-points) and 12 s (bands at 20 k-points) on 4 vCPUs (AMD EPYC).", "Our DFT code, PBEsol+U DFPT Γ-point phonons, permittivity and Born charges with their ground state (14 atoms, 5×5×5 k-mesh, 8×8×8 k-mesh for the field's response in a reduced basis, spin-polarised): 2.6 min on 16 vCPUs (AMD EPYC).", "Together these used 4.9 vCPU-hours."]}}